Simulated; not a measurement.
{"formula": "PdTeSe", "space_group": "P3m1", "property": "electric field gradients and quadrupole couplings", "method": {"name": "r²SCAN+rVV10", "program": "dft", "known_error": "In our tests on 74 crystals, 83 quadrupole couplings of various elements lay typically 10% from the measured ones, and within 25% four times in five, though small ones can be far off."}, "notes": ["The gradients are for atoms at rest. Vzz is the tensor's principal value of largest size.", "Spin–orbit coupling is left out, which can move the gradients at and beside Te. In our tests it moved some heavy elements' by next to nothing, and Bi's in Bi₂Se₃ by over half."], "caution": "Some of these results are doubtful; see the notes after them.", "structure": {"cell": {"a": 3.908, "c": 4.984}, "sites": [["Pd", "1a", 0, 0, 0], ["Te", "1b", "1/3", "2/3", 0.2824], ["Se", "1c", "2/3", "1/3", 0.746]], "relaxed_in": "r²SCAN+rVV10", "starting_structure": "a calculated one from the Materials Project"}, "values": {"sites": {"Pd": {"Vzz_1e21_V_per_m2": null}, "Te": {"Vzz_1e21_V_per_m2": 4.99, "asymmetry": 0.0}, "Se": {"Vzz_1e21_V_per_m2": 7.36, "asymmetry": 0.0, "Vzz_axis": "along c"}}}, "ground_state": {"method": "r²SCAN+rVV10", "program": "dft", "energy_above_hull_meV_per_atom": 0, "magnetic_order": "none"}, "notes_on_the_results": {"notes": ["In 10²¹ V/m², Vzz comes out as +2.06 (asymmetry 0.00) at Pd. That isn't given as a value, since it's what is left of large parts that cancel, on which our codes have disagreed.", "By Löwdin's projections, Se's p orbital along the axis of Vzz holds 1.42 electrons, and the two across it 1.50 each on average. These counts move charge from anions to cations, so they compare only between sites with like neighbours, and to about 0.03 electron. In our tests an imbalance of under 0.2 electron followed the gradient poorly.", "At Te, a coarser mesh of k-points may change the gradient by up to a quarter, or by 0.04 × 10²¹ V/m² where it is small."]}, "run_times": {"this_property": ["r²SCAN+rVV10 single point with electric field gradients, 2 runs (3 atoms): 11 s (6,174 k-points) and 25 s (18,432 k-points) on 16 vCPUs (AMD EPYC).", "r²SCAN+rVV10 single point (3 atoms, 3,757 k-points): 30 s on 4 vCPUs (AMD EPYC).", "Together these used 12 vCPU-minutes."]}}